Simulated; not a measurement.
{"formula": "Na3La2NpTe6", "space_group": "C2/m", "property": "Mössbauer parameters", "of": {"nucleus": "237Np"}, "method": {"name": "r²SCAN+rVV10", "program": "dft", "known_error": "In our tests its isomer shifts missed 6 measured ones by 6 mm/s on average, of a range of 92."}, "notes": ["The parameters are for atoms at rest. They are calculated with harder PAW data than usual. Velocities are for the γ ray of 59.54 keV. The coupling is eQVzz, for the ground level's tabulated quadrupole moment Q of +3886 mb (Stone, IAEA, INDC(NDS)-0833, 2021).", "The isomer shift is against NpAl₂, from the density at the nucleus by a straight line that is fitted to the measured shifts of 6 sites. So few sites, of which only one is in a metal, make the known error itself unsure. The one of Np(VI) was missed by 16 mm/s when it was left out of the fit. We haven't compared this nucleus's calculated couplings with measured ones.", "Spin–orbit coupling is left out, which can move the gradients at and beside Np and Te. In our tests it moved some heavy elements' by next to nothing, and Bi's in Bi₂Se₃ by over half.", "The gradients are those of the magnetic state, whose order, uneven filling of the orbitals or slight distortion can give a site a gradient or an asymmetry that the structure's symmetry forbids.", "The remaining notes are on the crystal's structure and ground state.", "A partly filled 5f shell has several states in r²SCAN, and a calculation can end in one that is up to 0.1 eV per atom above the lowest, with another gap and another ranking of the magnetic orders.", "The ground state's moments on neptunium are the spins alone, without the orbital moments that spin–orbit coupling brings. The real moments on neptunium, and their order, may be quite different, or they may vanish.", "With moments on an open 5f shell, the gap in r²SCAN+rVV10 was typically one to two thirds of HSE06's in our tests, both without spin–orbit coupling, which may narrow them.", "With spin–orbit coupling a gap in r²SCAN+rVV10 is usually too narrow, so it needn't be nearer the real one than the gap without.", "r²SCAN+rVV10 can choose the wrong magnetic order, or give one to a crystal that really has none."], "caution": "The crystal's structure or ground state is in some doubt; see the notes after the results.", "values": {"sites": {"Np": {"isomer_shift_mm_per_s": 25, "quadrupole_coupling_mm_per_s": null}}}, "structure": {"cell": {"a": 7.937, "b": 13.767, "c": 7.856, "beta": 109.73}, "sites": [["Na", "2a", 0, 0, 0], ["Na", "4g", 0, 0.3321, 0], ["La", "4h", 0, 0.1666, 0.5], ["Np", "2d", 0, 0.5, 0.5], ["Te", "4i", 0.2533, 0, 0.7442], ["Te", "8j", 0.2454, 0.3355, 0.7446]], "relaxed_in": "r²SCAN+rVV10", "starting_structure": "a calculated one from the Alexandria database"}, "ground_state": {"method": "r²SCAN+rVV10", "program": "dft", "energy_above_hull_meV_per_atom": 0, "magnetic_order": "antiferromagnetic", "kind_of_order_is_decided_in_this_method": false}, "notes_on_the_results": {"notes": ["At Np the calculation gives a quadrupole coupling eQVzz of +5.16 mm/s, from Vzz = +2.64 at 76° to its shortest bond (to Te) and η = 0.25, with Vzz in 10²¹ V/m².", "No quadrupole coupling is given as a value, since the f shell may be partly filled, and this calculation can't be relied on for which of its orbitals are filled.", "No hyperfine field is given, since at Np it usually comes mostly from the 5f electrons' orbital moment, which needs spin–orbit coupling.", "The remaining notes are on the crystal's structure and ground state.", "The magnetic order is undecided, since the lowest states are too close to rank with confidence.", "The gap depends on the order: in r²SCAN+rVV10 and on the same k-points, another state, with a net moment of 4.0 μB per formula unit, has a gap that is 0.17 eV narrower.", "The ground state's band edges weren't searched for again with spin–orbit coupling, so its gap with that may be too wide."]}, "run_times": {"this_property": ["r²SCAN+rVV10 single point with electric field gradients (24 atoms, 48 k-points, spin-polarised, 800 eV cutoff): 8.0 min on 32 vCPUs (Intel Xeon)."]}}